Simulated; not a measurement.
{"formula": "K3NaCe2S6", "space_group": "C2/m", "property": "Bader charges", "method": {"name": "r²SCAN+rVV10, with Bader's analysis of the density", "program": "our DFT code", "known_error": "In our tests on over 100 crystals, our DFT code's and VASP's mean charges of an element differed by 0.01 e in the median, and by about 0.3 e at most, in perchlorates, where our DFT code's match a calculation with all the electrons."}, "notes": ["A Bader charge is not an oxidation state: in a salt it's usually smaller, and in an alloy it also counts how the atoms share the space.", "Our own script averages the atoms' charges, and gives any maximum of the density on a bond between two like atoms of a non-metal or metalloid to those atoms.", "The remaining notes are on the crystal's structure and ground state.", "r²SCAN leaves the 4f electron of trivalent Ce at the Fermi level, which can make an insulator a metal. A partly filled 4f shell has several states in r²SCAN, and a calculation can end in one that is up to 0.1 eV per atom above the lowest.", "The gap in r²SCAN+rVV10 is typically 20 to 30% too narrow, by our tests."], "caution": "The crystal's structure or ground state is in some doubt; see the notes after the results.", "structure": {"cell": {"a": 7.139, "b": 12.357, "c": 7.584, "beta": 108.17}, "sites": [["K", "2a", 0, 0, 0], ["K", "4g", 0, 0.3424, 0], ["Na", "2d", 0, 0.5, 0.5], ["Ce", "4h", 0, 0.1674, 0.5], ["S", "4i", 0.2131, 0, 0.7033], ["S", "8j", 0.2476, 0.3216, 0.7073]], "relaxed_in": "r²SCAN+rVV10", "starting_structure": "a calculated one from the Alexandria database"}, "values": {"mean_charges_e": {"K": 0.81, "Na": 0.86, "Ce": 1.98, "S": -1.21}, "mean_basin_volumes_Å3": {"K": 21.1, "Na": 9.6, "Ce": 18.6, "S": 34.6}}, "ground_state": {"method": "r²SCAN+rVV10", "program": "our DFT code", "energy_above_hull_meV_per_atom": 0, "magnetic_order": "none"}, "notes_on_the_results": {"notes": ["The remaining notes are on the crystal's structure and ground state.", "Its Ce comes out tetravalent, with no moment, which is doubtful in a compound without N, O, F or Cl: in our tests Ce was trivalent in all 30 such compounds that had a gap and a measured structure, though most of their formulas ask for that. So the real crystal, if it exists, may have moments on Ce, and then a narrower gap or none, whatever the method's usual error."]}, "run_times": {"this_property": ["Our DFT code, r²SCAN+rVV10 single point with Bader charges (12 atoms, 135 k-points): 34 s on 16 vCPUs (Intel Xeon)."]}}